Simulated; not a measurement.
{"formula": "TiSi2", "space_group": "Fddd", "property": "the elastic constants, and the bulk, shear and Young's moduli, in a hybrid", "method": {"name": "small strains in a hybrid, starting from the crystal as relaxed in B3LYP", "program": "dft", "run_in": "B3LYP", "as_run": ["The DFT code strained the relaxed crystal in B3LYP. Its stresses are corrected for a coarse k-mesh by runs of r²SCAN. r²SCAN has next to no gap there, so that correction is rough. With unscreened exchange a metal's shear constants may be further off."], "in_general": "The crystal is strained slightly along each independent direction, in the hybrid that relaxed it and its own magnetic order. Each cell's atoms are relaxed on a coarse k-mesh, and r²SCAN's change of stress on a fine one corrects for that, except in a magnetic or correlated insulator, or where a strain nearly closes r²SCAN's gap. The moduli are Hill's means at 0 K. The DFT code relaxes the crystal and each strained cell's atoms, and gives the stresses. Our own scripts combine them and fit the constants.", "caveats": ["Those differ slightly, which adds to the error of any difference between the runs, and can by itself fail a check."]}, "caution": "Some of these results are doubtful; see the notes after them.", "values": {"bulk_modulus_in_GPa": 135, "shear_modulus_in_GPa": 105, "Young's_modulus_in_GPa": 250}, "structure": {"origin_choice": 2, "cell": {"a": 4.849, "b": 8.381, "c": 8.519}, "sites": [["Ti", "8a", 0.125, 0.125, 0.125], ["Si", "16f", 0.125, 0.4607, 0.125]], "relaxed_in": "B3LYP", "starting_structure": "a measured one from the Crystallography Open Database"}, "notes_on_the_results": {"notes": ["The DFT code strained the relaxed crystal in B3LYP. Its stresses are corrected for a coarse k-mesh by runs of r²SCAN. r²SCAN has next to no gap there, so that correction is rough. With unscreened exchange a metal's shear constants may be further off.", "Elastic constants in GPa (atoms relaxed under strains of about 2%, x along a and y in the plane of a and b): C₁₁ = 278, C₁₂ = 12.0, C₁₃ = 108, C₂₂ = 276, C₂₃ = 39.7, C₃₃ = 373, C₄₄ = 75.6, C₅₅ = 105, C₆₆ = 104.", "A polycrystal, by Hill's mean: bulk modulus 135 GPa, shear modulus 105 GPa, Young's modulus 250 GPa, Poisson's ratio 0.19.", "With 216 k-points on the coarse mesh in place of 125, the bulk and shear moduli are 135 and 109 GPa, and single strains' stiffnesses move by up to 15%.", "Held at the hybrid's lattice and not its own, and with its atoms relaxed, r²SCAN gives a bulk modulus of 129 GPa and a shear modulus of 112 GPa."], "on_the_method": {"caveats": ["With 216 k-points on the coarse mesh in place of 125, the bulk and shear moduli are 135 and 109 GPa, and single strains' stiffnesses move by up to 15%."]}}, "run_times": {"this_calculation": ["r²SCAN relaxation in a fixed cell for the elastic constants, 7 runs (6 atoms, 14×14×14 k-mesh): from 18 s (3 steps) to 70 s (5 steps) on 16 vCPUs, summing to 5.6 min.", "B3LYP relaxation in a fixed cell for the elastic constants, 6 runs (6 atoms, 5×5×5 k-mesh): from 55 s (5 steps) to 6.7 min (8 steps) on 16 vCPUs, summing to 15 min.", "r²SCAN single point for the elastic constants, 12 runs (6 atoms): from 6 s (5×5×5 k-mesh) to 10 s (6×6×6 k-mesh) on 4 vCPUs (Intel Xeon), summing to 94 s.", "r²SCAN single point for the elastic constants, 6 runs (6 atoms, 14×14×14 k-mesh): 7 to 14 s each on 16 vCPUs, summing to 57 s.", "B3LYP single point for the elastic constants, 6 runs (6 atoms, 6×6×6 k-mesh): 33 to 94 s each on 16 vCPUs, summing to 6.6 min.", "Together these used 7.5 vCPU-hours."]}}